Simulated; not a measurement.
{"formula": "Ba4TiN4", "space_group": "P-1", "property": "orbital make-up of the electronic states", "method": {"name": "r²SCAN, with Löwdin's projections of the states", "program": "our DFT code", "known_error": "In our tests on 61 crystals, our DFT code and VASP agreed within 0.05 eV on a centre and 1 point on a share nine times in ten, but another choice of orbitals often changes a share by 10 to 60% of itself, and typically moves a centre by 0.1 eV, or by 0.3 for an early metal's d and 0.7 for a metal's p."}, "notes": ["Our DFT code projects the states on free atoms' orbitals, made orthogonal by Löwdin's method, and our own script averages over energy, so counts and shares are approximate.", "A shell's centre is the mean energy of the middle 80% of its filled states, over all its element's atoms, and its marks are the means around their 10% and 90% points. Its count includes its share of the bonds, so a formally empty shell has one too.", "What a shell has below the lowest energy that is counted, as in the 2s bands of N, O and F, is left out, so its count can be short.", "Energies are from the valence-band top, and states are counted down to −12 eV, or −17 for Ba 5p. A shell may have gaps between its marks, so its centre is a mean and needn't be a level. Weight in a distant band can pull a mark far out, and the centre too.", "The shares of the highest filled and the lowest empty state are means over any states that are degenerate with them. Those within 0.3 eV can differ, since a flatter band nearby can outweigh that state.", "The rest of the states lies in shells that aren't named, such as most elements' outer s, or in no orbital, as between the atoms. Most metals' empty p shells aren't projected on, so their neighbours' counts and shares take in part of that weight.", "The empty d shell of Ba is projected on for the shares, and not for the counts.", "The d shell of Ba is wide enough to take in part of the neighbours' states, so its weight in the filled states can be too high.", "These states are calculated without spin–orbit coupling, which would split Ba 5p.", "The remaining notes are on the crystal's structure and ground state.", "The gap in r²SCAN is typically 20 to 30% too narrow, by our tests."], "structure": {"cell": {"a": 6.716, "b": 6.79, "c": 9.646, "alpha": 72.2, "beta": 79.42, "gamma": 66}, "sites": [["Ba", "2i", 0.2114, 0.005, 0.0617], ["Ba", "2i", 0.2471, 0.7304, 0.4604], ["Ba", "2i", 0.2697, 0.0766, 0.6542], ["Ba", "2i", 0.2914, 0.5245, 0.8797], ["Ti", "2i", 0.2312, 0.3381, 0.2562], ["N", "2i", 0.035, 0.1746, 0.3177], ["N", "2i", 0.0755, 0.6388, 0.1373], ["N", "2i", 0.4004, 0.3141, 0.4113], ["N", "2i", 0.4591, 0.1807, 0.1267]], "relaxed_in": "r²SCAN", "starting_structure": "a calculated one from the Materials Project"}, "values": {"filled_shells": {"Ba 5p": {"electrons_per_atom": 5.9, "centre_eV": -12.81, "lower_mark_eV": -14.3, "upper_mark_eV": -11.3}, "Ti 3d": {"electrons_per_atom": 2.5, "centre_eV": -1.84, "lower_mark_eV": -5.4, "upper_mark_eV": -1.3}, "N 2p": {"electrons_per_atom": 4.5, "centre_eV": -1.46, "lower_mark_eV": -2.2, "upper_mark_eV": -0.5}}, "shares_within_0.3_eV_of_the_valence_band_top_percent": {"N 2p": 83, "Ba 5d": 10, "Ti 3d": 1, "the rest": 6}, "shares_within_0.3_eV_of_the_conduction_band_bottom_percent": {"Ba 5d": 72, "N 2p": 8, "Ti 3d": 7, "the rest": 13}, "shares_of_the_highest_filled_state_percent": {"N 2p": 87, "Ba 5d": 5, "Ti 3d": 2, "the rest": 6}, "shares_of_the_lowest_empty_state_percent": {"Ba 5d": 75, "N 2p": 8, "Ti 3d": 7, "the rest": 10}}, "ground_state": {"method": "r²SCAN", "program": "our DFT code", "energy_above_hull_meV_per_atom": 44, "magnetic_order": "none"}, "notes_on_the_results": {"notes": ["The highest energy at which Ba 5p holds most of the states is −11.91 eV, with no empty range between that and the next filled states."]}, "run_times": {"this_property": ["Our DFT code, r²SCAN single point with density of states, 2 runs (18 atoms, 60 k-points, 540-point k-mesh for the density of states): 65 to 72 s each on 16 vCPUs (AMD EPYC).", "Of these, the runs added for the analysis of the shells (methods run: r²SCAN) used 19 vCPU-minutes.", "Of these, the runs added for the analysis of the band edges (methods run: r²SCAN) used 17 vCPU-minutes.", "A calculation may also rest on runs that weren't added for it."]}}